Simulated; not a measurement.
{"formula": "Y2TeSe2", "space_group": "Immm", "property": "refractive index and optical absorption", "method": {"name": "r²SCAN+rVV10 by independent particles, moved to HSE06's gap, without excitons, local fields, phonons or spin–orbit coupling", "program": "dft", "known_error": "In our tests on 54 crystals with direct gaps over 1.2 eV, it missed the refractive index measured below the gap by 3% on average, while Abbe numbers were about a quarter too high, and absorption near the edge was often only half the measured."}, "notes": ["If p, d or f levels of Te form a band edge, spin–orbit coupling mixes them, which can brighten a weak or forbidden transition, though not one that parity forbids, and can shrink the spread between polarisations.", "The onsets share the error of HSE06's gap. In our tests on 150 semiconductors to which it gave 1 to 4 eV, HSE06 missed the measured gap by 0.3 eV on average, and was up to about 1 eV too narrow in ionic ones.", "Coordinates of k are in the reciprocal axes of the conventional cell.", "The remaining notes are on the crystal's structure and ground state.", "The gap in r²SCAN+rVV10 is typically 20 to 30% too narrow, by our tests.", "With spin–orbit coupling a gap in r²SCAN+rVV10 is usually too narrow, so it needn't be nearer the real one than the gap without."], "caution": "Some of these results are doubtful; see the notes after them.", "values": {"refractive_index_at_long_wavelengths": 2.59, "electronic_permittivity": 6.7, "refractive_index_at_589_nm": 2.89, "refractive_index_at_589_nm_by_polarisation": {"along a": 3.02, "along b": 2.73, "along c": 2.91}, "birefringence_at_long_wavelengths": 0.18, "birefringence_at_589_nm": 0.299, "abbe_number": null, "onset_of_direct_absorption_at_1_per_μm_eV": 2.57, "onset_above_band_gap_eV": 0.43, "onset_of_direct_absorption_at_10_per_μm_eV": 2.79, "direct_absorption_at_589_nm_per_μm": 0, "efficiency_of_an_ideal_solar_cell_0.5_μm_thick_by_direct_absorption_percent": 8.8}, "structure": {"cell": {"a": 4.225, "b": 5.631, "c": 13.301}, "sites": [["Y", "4i", 0, 0, 0.1658], ["Te", "2b", 0, 0.5, 0.5], ["Se", "4j", 0.5, 0, 0.3096]], "relaxed_in": "r²SCAN+rVV10", "starting_structure": "a calculated one, made by putting other elements into a structure from the Materials Project or the Crystallography Open Database and relaxing it with the learned potential PET-OMat"}, "ground_state": {"method": "r²SCAN+rVV10", "program": "dft", "energy_above_hull_meV_per_atom": 14, "magnetic_order": "none"}, "notes_on_the_results": {"notes": ["Every transition is moved up by 0.45 eV, which makes the least direct gap 2.55 eV, as in HSE06. The band gap in HSE06 is 2.14 eV, and without phonons nothing is absorbed between the two.", "The transition across r²SCAN+rVV10's least direct gap, at the zone-boundary point k = (0, 0.5, 0.5), is weak: its Kane energy 2|p|²/m is 0.86 eV, as a mean over polarisations (0.00 along a, 0.21 along b and 2.4 along c). The first transition at that point whose mean Kane energy is 1 eV or more lies 0.58 eV higher.", "Some polarisation reaches 1 per μm at 2.55 eV, and at 2.82 eV all of them do, a spread of 0.27 eV. By axis, it is first reached at 2.75 eV along a, 2.82 eV along b and 2.55 eV along c.", "Up to 10 eV, the mean ε₂, smoothed, has peaks of 7.9 at 4.3 eV and 7.4 at 5.9 eV.", "The mean index rises by 0.4271 from 656 to 486 nm, for an Abbe number of 4.4, which doesn't count, since the crystal absorbs at or near those wavelengths.", "Sunlight (AM1.5G) offers 11.8 mA/cm² above the band gap of 2.14 eV, of which a film 500 nm thick on a mirror, with no reflection at its front, absorbs 5.3 by direct transitions. With only the radiative loss of a perfect absorber with that gap, a film's efficiency would be 8.8%. With so indirect a gap a real film also absorbs with a phonon's help, as silicon does, and could be far more efficient.", "Spin–orbit coupling, which is left out, narrows the least direct gap by 0.07 eV, and may move the onsets by as much."]}, "run_times": {"this_property": ["HSE06 single point with band energies (5 atoms, 72 k-points, bands at 6 k-points): 21 s on 16 vCPUs (AMD EPYC).", "r²SCAN+rVV10 single point with independent-particle optics, 2 runs (5 atoms, 120 k-points): 20 s (1 k-point for the optics, 21 empty bands) and 2.7 min (39 empty bands) on 4 vCPUs (AMD EPYC).", "Together these used 18 vCPU-minutes."]}}